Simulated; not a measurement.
{"formula": "Sr5Ag2O8", "space_group": "I4/mmm", "property": "band gap under pressure", "method": {"name": "r²SCAN, from cells of slightly less and more volume with the shape and atoms relaxed, at 0 K", "program": "dft", "known_error": "In our tests of r²SCAN on nine mostly stiff crystals without moments, the gap's dE/d ln V was on average 1.0 eV from the measured one and its dE/dP 7 meV per GPa, though a soft crystal's error per GPa can be many times that."}, "notes": ["The remaining notes are on the crystal's structure and ground state.", "In our tests on oxides and fluorides of Cu or Ag that is beyond divalent, the gap in r²SCAN was typically 45 to 65% narrower than HSE06's, which may itself be too wide."], "caution": "Some of these results are doubtful; see the notes after them.", "values": {"gap_slope_with_pressure_meV_per_GPa": 9.5, "gap_slope_with_log_volume_eV": -0.94, "least_direct_gap_slope_with_log_volume_eV": -0.73, "hydrostatic_bulk_modulus_GPa": 98.6}, "structure": {"cell": {"a": 8.317, "c": 6.498}, "sites": [["Ag", "4d", 0, 0.5, 0.25], ["Sr", "2a", 0, 0, 0], ["Sr", "8h", 0.2772, 0.2772, 0], ["O", "16n", 0, 0.2573, 0.238]], "relaxed_in": "r²SCAN", "starting_structure": "a calculated one, made by putting other elements into a structure from the Materials Project or the Crystallography Open Database and relaxing it with the learned potential PET-OMat"}, "ground_state": {"method": "r²SCAN", "program": "dft", "energy_above_hull_meV_per_atom": 0, "band_gap_eV": 1.17, "magnetic_order": "none"}, "notes_on_the_results": {"notes": ["With 2% less and more volume (steps of 0.02 in ln V), and the shape and atoms relaxed, the pressure changes by +2.06 and −1.88 GPa, which is a bulk modulus of 98.6 GPa. Each 1% of volume changes a by 0.30% and c by 0.39%.", "The r²SCAN gap changes by +18 meV when squeezed and by −20 meV when stretched, so dE/d ln V is −0.94 eV and dE/dP is 9.5 meV per GPa.", "The least direct gap changes by +13 meV when squeezed and by −16 meV when stretched, so its dE/d ln V is −0.73 eV and its dE/dP is 7.4 meV per GPa.", "A slope of under 1 eV in the volume is within the method's error, so even its sign is unsure."]}, "run_times": {"this_property": ["r²SCAN relaxation in a fixed cell, 5 runs (15 atoms, 192 k-points): from 7 s (1 step) to 13 s (4 steps) on 16 vCPUs (AMD EPYC), summing to 50 s.", "r²SCAN single point with band energies, 3 runs (15 atoms, 45 k-points): from 12 s to 15 s (both of those: bands at 27 k-points) on 4 vCPUs (AMD EPYC), summing to 40 s.", "Together these used 16 vCPU-minutes."]}}